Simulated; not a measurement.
{"material": "amorphous Hf₀.₆Zr₀.₄O₂ on InGaAs₂", "family": "amorphous oxides melted in DFT on cubic channels", "design": {"channel": "InGaAs2", "host": "Hf", "guest": "Zr", "share": 0.4, "nitrogen": 0}, "what": "one periodic stack of amorphous Hf₀.₆Zr₀.₄O₂ and InGaAs₂(001), with two interfaces", "formula": "Ga24Hf27In24Zr18As40O102", "method": "A stack is periodic, with two abrupt interfaces on InGaAs₂(001), and has no native oxide, interlayer, hydrogen or fixed charge. Both of the channel's faces end in Ga and In. The insulator has just enough extra anions to take the electrons of the faces' cut bonds. The channel is an unstrained, ordered cell of eight atoms, and not a random alloy. The insulator was first melted and quenched between the faces by the learned potential PET-MAD. It was melted again by Langevin dynamics in r²SCAN (420 eV, Γ point, steps of 3 fs, every mass set to 25 u), for 3.6 ps at 4500 K, and cooled over 8.1 ps. The channel was held as the potential had left it, and its outer three planes were freed below 1100 K. Then r²SCAN relaxed it for up to about eight steps at one k-point, with the channel's inner planes held, and lined up the two sides by the potentials at their atoms. The insulator's edges are medians over 6 cells of the glass alone, which PET-MAD quenched and r²SCAN relaxed. They are from PBE0 with 1/ε∞ of exact exchange, in one snapshot of PET-MAD's zero-point and 300 K vibrations. The channel's edges are HSE06's at r²SCAN's lattice, with the valence edge raised as spin–orbit coupling raises r²SCAN's. The code is our DFT code, but for the channel's lattice and spin–orbit shift and the glass's ε∞, which are VASP's.", "check_against_measurements": {"summary": "This method failed its check, on eight pairs whose measured values were already known, all by internal photoemission in one group. The insulator's conduction edge over the channel's valence edge was 0.46 eV off about its mean miss (root mean square), where 0.35 was asked. The same stacks gave about 0.6 without the DFT melt, and one value for every pair would give 0.22. The edge lay 0.4 eV too low on silicon, on average, with ZrO₂'s 0.9 eV too low, and 0.4 eV too high on Ge and GaAs. Barriers for holes weren't scored. The channel's gap, which the barrier for electrons subtracts, is unchecked, as are the density, the permittivity and the bonds.", "properties": {}}, "caveats": ["The channel's faces keep much of the shape that the potential gave them. In trials, about three quarters of silicon's bonds to the insulator outlasted the DFT melt, and a third of Ge's and GaAs's. A silica-rich glass may melt only in part, as half or more of a silica layer's bonds outlasted it too.", "A stack has a gap if r²SCAN gives it over 0.3 eV at its one k-point. The others are averaged in, and the mean is unsound if they are the majority.", "By our own rule, a cell is partly crystallised if its cations' strongest Bragg peak is over half a perfect crystal's. Glassy ones have 0.15 to 0.4 of it, and some lie between.", "The hybrid's gaps of these glasses can miss those of real films by about 2 eV either way. Silica's is 9.9 eV against a measured 8.9 (Afanas'ev and Stesmans, 2000)."], "against_photoemission": "This very pair wasn't compared. In the check's HfO₂ on InGaAs₂, without the DFT melt, the insulator's conduction edge over the channel's valence edge is within 0.1 eV of one group's measured value, and the barrier for holes is 0.55 eV above what follows from that group's gap of the insulator. This design may miss by another amount.", "this_stack": {"electron_barrier_ev": 2.612, "hole_barrier_ev": 2.665, "r2scan_gap_at_one_k_point_ev": 1.274}, "mean_of_all_stacks": {"electron_barrier_ev": 2.59, "hole_barrier_ev": 2.687, "percent_with_a_gap": 100.0}, "partly_crystallised": false, "strongest_bragg_peak_of_the_cations": 0.197, "mean_atom_of_the_channel_faces": {"bonds_to_insulator_anions": 2.125, "bonds_to_insulator_cations": 0.062, "bonds_along_the_face": 0.0, "share_with_under_four_bonds": 0.0}, "largest_force_left_ev_angstrom": 0.058, "without_the_dft_melt": {"electron_barrier_ev": 2.586, "hole_barrier_ev": 2.69}, "share_of_face_bonds_that_outlasted_the_dft_melt": 0.32, "share_of_insulator_bonds_that_outlasted_it": 0.12, "oxygen_oxygen_bonds": 0, "structure_from_learned_potential": {"lattice_angstrom": [[11.782, 0.0, 0.0], [0.0, 11.782, 0.0], [0.0, 0.0, 31.454]], "sites_fractional": [["Ga", 0.0376, 0.0302, 0.4712], ["In", 0.2413, 0.2578, 0.4684], ["Ga", 0.9912, 0.5068, 0.469], ["In", 0.2955, 0.7789, 0.4662], ["Ga", 0.4809, 0.0272, 0.4698], ["In", 0.8014, 0.2865, 0.471], ["Ga", 0.4802, 0.4448, 0.4641], ["In", 0.7676, 0.782, 0.4654], ["As", 0.1115, 0.3855, 0.4214], ["As", 0.3733, 0.1355, 0.418], ["As", 0.1224, 0.8762, 0.4249], ["As", 0.4023, 0.623, 0.4228], ["As", 0.6248, 0.3557, 0.4208], ["As", 0.8994, 0.1316, 0.4244], ["As", 0.6109, 0.8934, 0.4252], ["As", 0.8825, 0.6354, 0.4213], ["Ga", 0.0058, 0.2556, 0.3743], ["In", 0.2471, 0.9989, 0.3738], ["Ga", 0.0031, 0.7555, 0.375], ["In", 0.2548, 0.5065, 0.376], ["Ga", 0.4998, 0.2477, 0.3728], ["In", 0.7554, 0.0066, 0.3765], ["Ga", 0.507, 0.7541, 0.3751], ["In", 0.7475, 0.502, 0.3756], ["As", 0.1151, 0.125, 0.3277], ["As", 0.385, 0.375, 0.3277], ["As", 0.1151, 0.625, 0.3277], ["As", 0.385, 0.875, 0.3277], ["As", 0.6151, 0.125, 0.3277], ["As", 0.885, 0.375, 0.3277], ["As", 0.6151, 0.625, 0.3277], ["As", 0.885, 0.875, 0.3277], ["Ga", 0.0, 0.0, 0.2809], ["In", 0.25, 0.25, 0.2809], ["Ga", 0.0, 0.5, 0.2809], ["In", 0.25, 0.75, 0.2809], ["Ga", 0.5, 0.0, 0.2809], ["In", 0.75, 0.25, 0.2809], ["Ga", 0.5, 0.5, 0.2809], ["In", 0.75, 0.75, 0.2809], ["As", 0.1151, 0.375, 0.2341], ["As", 0.385, 0.125, 0.2341], ["As", 0.1151, 0.875, 0.2341], ["As", 0.385, 0.625, 0.2341], ["As", 0.6151, 0.375, 0.2341], ["As", 0.885, 0.125, 0.2341], ["As", 0.6151, 0.875, 0.2341], ["As", 0.885, 0.625, 0.2341], ["Ga", 0.0, 0.25, 0.1873], ["In", 0.25, 0.0, 0.1873], ["Ga", 0.0, 0.75, 0.1873], ["In", 0.25, 0.5, 0.1873], ["Ga", 0.5, 0.25, 0.1873], ["In", 0.75, 0.0, 0.1873], ["Ga", 0.5, 0.75, 0.1873], ["In", 0.75, 0.5, 0.1873], ["As", 0.1151, 0.125, 0.1405], ["As", 0.385, 0.375, 0.1405], ["As", 0.1151, 0.625, 0.1405], ["As", 0.385, 0.875, 0.1405], ["As", 0.6151, 0.125, 0.1405], ["As", 0.885, 0.375, 0.1405], ["As", 0.6151, 0.625, 0.1405], ["As", 0.885, 0.875, 0.1405], ["Ga", 0.0079, 0.0039, 0.0933], ["In", 0.2575, 0.2393, 0.0892], ["Ga", 0.0108, 0.4899, 0.0927], ["In", 0.2496, 0.7495, 0.094], ["Ga", 0.4984, 0.0052, 0.0941], ["In", 0.7624, 0.2385, 0.0932], ["Ga", 0.5007, 0.4988, 0.0962], ["In", 0.7598, 0.7419, 0.0945], ["As", 0.1302, 0.3739, 0.0374], ["As", 0.3781, 0.0984, 0.0412], ["As", 0.1056, 0.8652, 0.0491], ["As", 0.3873, 0.6191, 0.0486], ["As", 0.6197, 0.3707, 0.0532], ["As", 0.9074, 0.1329, 0.0409], ["As", 0.6291, 0.8824, 0.0527], ["As", 0.9059, 0.6204, 0.0479], ["Ga", 0.0257, 0.2545, 0.9844], ["In", 0.2516, 0.8958, 0.9899], ["Ga", 0.0135, 0.7194, 0.9898], ["In", 0.291, 0.4838, 0.9927], ["Ga", 0.4951, 0.2479, 0.0119], ["In", 0.8018, 0.9592, 0.0095], ["Ga", 0.5161, 0.749, 0.0124], ["In", 0.7493, 0.5065, 0.012], ["Zr", 0.803, 0.0261, 0.8292], ["O", 0.7957, 0.1441, 0.8818], ["O", 0.6421, 0.6589, 0.9948], ["Zr", 0.9648, 0.1988, 0.881], ["Zr", 0.2264, 0.1254, 0.9094], ["Hf", 0.7812, 0.1972, 0.5911], ["O", 0.6366, 0.068, 0.8195], ["Zr", 0.7753, 0.7257, 0.6546], ["Hf", 0.9273, 0.4831, 0.9068], ["O", 0.9546, 0.9956, 0.8684], ["O", 0.2786, 0.5466, 0.9294], ["Hf", 0.2269, 0.6148, 0.7188], ["O", 0.5025, 0.9552, 0.5732], ["O", 0.2912, 0.4552, 0.7315], ["Zr", 0.8733, 0.8744, 0.9147], ["O", 0.8145, 0.2513, 0.6528], ["Zr", 0.5687, 0.2633, 0.5439], ["O", 0.2414, 0.9248, 0.8287], ["Hf", 0.2401, 0.0721, 0.791], ["O", 0.0309, 0.8067, 0.8963], ["Zr", 0.585, 0.4487, 0.6254], ["O", 0.9857, 0.9986, 0.5262], ["Hf", 0.5617, 0.912, 0.7956], ["Hf", 0.7062, 0.2451, 0.7035], ["O", 0.3958, 0.9122, 0.494], ["Hf", 0.852, 0.8103, 0.7499], ["Hf", 0.4196, 0.5915, 0.8957], ["O", 0.6668, 0.3569, 0.8149], ["O", 0.5132, 0.1458, 0.5059], ["O", 0.3595, 0.2446, 0.7066], ["O", 0.9654, 0.3277, 0.9362], ["Zr", 0.4836, 0.725, 0.6393], ["O", 0.148, 0.7154, 0.835], ["O", 0.4176, 0.6185, 0.8288], ["O", 0.2512, 0.7402, 0.7596], ["Hf", 0.6566, 0.6171, 0.9332], ["O", 0.7408, 0.2259, 0.5292], ["O", 0.9002, 0.3516, 0.8615], ["Hf", 0.9949, 0.234, 0.6515], ["Hf", 0.5353, 0.2168, 0.8152], ["O", 0.4164, 0.8358, 0.9788], ["O", 0.5446, 0.9926, 0.9178], ["O", 0.3349, 0.2452, 0.9113], ["O", 0.4598, 0.4345, 0.8695], ["O", 0.8061, 0.8332, 0.5236], ["O", 0.7173, 0.7499, 0.7159], ["Hf", 0.1106, 0.0885, 0.564], ["O", 0.4512, 0.3628, 0.7938], ["O", 0.9451, 0.7821, 0.8086], ["Zr", 0.1469, 0.6667, 0.9063], ["O", 0.5448, 0.435, 0.52], ["O", 0.3779, 0.6811, 0.6885], ["O", 0.8175, 0.2108, 0.7502], ["O", 0.3653, 0.7663, 0.598], ["Zr", 0.0706, 0.8815, 0.8364], ["O", 0.0848, 0.1507, 0.9435], ["O", 0.6836, 0.6032, 0.7934], ["Hf", 0.4324, 0.8709, 0.9126], ["O", 0.0914, 0.5777, 0.6801], ["Hf", 0.0096, 0.6064, 0.8137], ["O", 0.8877, 0.4189, 0.494], ["O", 0.4551, 0.8995, 0.6706], ["Zr", 0.1283, 0.4902, 0.6242], ["O", 0.0706, 0.5347, 0.8707], ["O", 0.0755, 0.5986, 0.503], ["O", 0.6296, 0.5996, 0.66], ["O", 0.2476, 0.0064, 0.5804], ["O", 0.8619, 0.9815, 0.769], ["O", 0.3131, 0.0147, 0.7361], ["Hf", 0.3497, 0.8953, 0.558], ["O", 0.402, 0.3476, 0.9818], ["O", 0.4378, 0.8158, 0.7692], ["O", 0.5465, 0.9975, 0.745], ["O", 0.143, 0.1287, 0.4995], ["O", 0.8778, 0.6372, 0.758], ["O", 0.0776, 0.9935, 0.784], ["Zr", 0.1952, 0.3075, 0.7134], ["O", 0.2126, 0.8131, 0.5261], ["O", 0.9217, 0.81, 0.6901], ["O", 0.542, 0.522, 0.7459], ["O", 0.6377, 0.8194, 0.6311], ["O", 0.9203, 0.1777, 0.8155], ["O", 0.5242, 0.5021, 0.9395], ["Hf", 0.5523, 0.5012, 0.8156], ["O", 0.5182, 0.7222, 0.9199], ["O", 0.9614, 0.1622, 0.5932], ["O", 0.9736, 0.1075, 0.6937], ["O", 0.4635, 0.8658, 0.8474], ["Hf", 0.958, 0.5082, 0.7222], ["O", 0.6297, 0.1073, 0.6787], ["O", 0.1669, 0.2022, 0.6621], ["O", 0.3504, 0.3841, 0.493], ["O", 0.2552, 0.3971, 0.651], ["Zr", 0.8812, 0.9134, 0.5697], ["O", 0.7603, 0.8893, 0.864], ["O", 0.2267, 0.4969, 0.5708], ["O", 0.7674, 0.019, 0.5976], ["O", 0.287, 0.9704, 0.9277], ["Hf", 0.7029, 0.5751, 0.7295], ["O", 0.4796, 0.5688, 0.5995], ["Hf", 0.8324, 0.336, 0.7982], ["Hf", 0.1793, 0.6547, 0.5445], ["Hf", 0.3392, 0.8495, 0.7145], ["Hf", 0.4655, 0.099, 0.706], ["O", 0.388, 0.1334, 0.8127], ["Hf", 0.4775, 0.3331, 0.921], ["Zr", 0.0533, 0.8024, 0.6433], ["O", 0.0285, 0.353, 0.7039], ["O", 0.3414, 0.6286, 0.5203], ["Zr", 0.5836, 0.0015, 0.6223], ["O", 0.5584, 0.2257, 0.7451], ["Zr", 0.7466, 0.7051, 0.8431], ["O", 0.1348, 0.1478, 0.8574], ["O", 0.7824, 0.4206, 0.7355], ["O", 0.3107, 0.7398, 0.8889], ["O", 0.6113, 0.1616, 0.5938], ["O", 0.9086, 0.8362, 0.9774], ["Hf", 0.654, 0.1124, 0.9196], ["O", 0.1604, 0.7445, 0.9669], ["O", 0.6902, 0.365, 0.5909], ["Zr", 0.4564, 0.3793, 0.7316], ["O", 0.1445, 0.1962, 0.76], ["O", 0.8857, 0.7727, 0.6089], ["O", 0.0081, 0.6005, 0.9456], ["O", 0.7089, 0.8274, 0.7927], ["O", 0.4462, 0.3401, 0.5922], ["O", 0.7772, 0.0036, 0.9458], ["O", 0.5804, 0.3632, 0.681], ["O", 0.5861, 0.2239, 0.9614], ["O", 0.8677, 0.5883, 0.8533], ["O", 0.4235, 0.1141, 0.6422], ["O", 0.1048, 0.6703, 0.603], ["O", 0.7814, 0.4986, 0.9439], ["O", 0.6257, 0.595, 0.8678], ["O", 0.0966, 0.5763, 0.7589], ["O", 0.7779, 0.7268, 0.9107], ["Hf", 0.3286, 0.7663, 0.8188], ["Zr", 0.3907, 0.4894, 0.5499], ["O", 0.0391, 0.935, 0.6048], ["Hf", 0.9753, 0.1114, 0.7546], ["O", 0.1875, 0.809, 0.6831], ["O", 0.2095, 0.2258, 0.5774], ["O", 0.9555, 0.4456, 0.7865], ["Hf", 0.3133, 0.2413, 0.6248], ["O", 0.5627, 0.2227, 0.8796], ["O", 0.008, 0.386, 0.6187], ["O", 0.8421, 0.5772, 0.6796]]}, "structure_after_r2scan_melt": {"lattice_angstrom": [[11.782, 0.0, 0.0], [0.0, 11.782, 0.0], [0.0, 0.0, 31.454]], "sites_fractional": [["Ga", 0.0272, 0.029, 0.4651], ["In", 0.2391, 0.24, 0.4633], ["Ga", 0.9987, 0.502, 0.4693], ["In", 0.2785, 0.7669, 0.4728], ["Ga", 0.4869, 0.9889, 0.4716], ["In", 0.7971, 0.2791, 0.4789], ["Ga", 0.4689, 0.4683, 0.4749], ["In", 0.8088, 0.8044, 0.4759], ["As", 0.1085, 0.3773, 0.4202], ["As", 0.3909, 0.1245, 0.4231], ["As", 0.128, 0.8753, 0.4238], ["As", 0.3954, 0.6218, 0.4275], ["As", 0.6244, 0.3728, 0.4325], ["As", 0.8906, 0.1393, 0.4232], ["As", 0.6265, 0.8738, 0.4299], ["As", 0.8915, 0.6399, 0.4246], ["Ga", 0.0024, 0.2537, 0.3733], ["In", 0.2556, 0.0031, 0.3748], ["Ga", 0.0051, 0.7568, 0.3753], ["In", 0.2533, 0.5032, 0.3758], ["Ga", 0.5069, 0.2531, 0.378], ["In", 0.7487, 0.0033, 0.3774], ["Ga", 0.5127, 0.7525, 0.3788], ["In", 0.7484, 0.5054, 0.3794], ["As", 0.1151, 0.125, 0.3277], ["As", 0.385, 0.375, 0.3277], ["As", 0.1151, 0.625, 0.3277], ["As", 0.385, 0.875, 0.3277], ["As", 0.6151, 0.125, 0.3277], ["As", 0.885, 0.375, 0.3277], ["As", 0.6151, 0.625, 0.3277], ["As", 0.885, 0.875, 0.3277], ["Ga", 0.0, 0.0, 0.2809], ["In", 0.25, 0.25, 0.2809], ["Ga", 0.0, 0.5, 0.2809], ["In", 0.25, 0.75, 0.2809], ["Ga", 0.5, 0.0, 0.2809], ["In", 0.75, 0.25, 0.2809], ["Ga", 0.5, 0.5, 0.2809], ["In", 0.75, 0.75, 0.2809], ["As", 0.1151, 0.375, 0.2341], ["As", 0.385, 0.125, 0.2341], ["As", 0.1151, 0.875, 0.2341], ["As", 0.385, 0.625, 0.2341], ["As", 0.6151, 0.375, 0.2341], ["As", 0.885, 0.125, 0.2341], ["As", 0.6151, 0.875, 0.2341], ["As", 0.885, 0.625, 0.2341], ["Ga", 0.0, 0.25, 0.1873], ["In", 0.25, 0.0, 0.1873], ["Ga", 0.0, 0.75, 0.1873], ["In", 0.25, 0.5, 0.1873], ["Ga", 0.5, 0.25, 0.1873], ["In", 0.75, 0.0, 0.1873], ["Ga", 0.5, 0.75, 0.1873], ["In", 0.75, 0.5, 0.1873], ["As", 0.1151, 0.125, 0.1405], ["As", 0.385, 0.375, 0.1405], ["As", 0.1151, 0.625, 0.1405], ["As", 0.385, 0.875, 0.1405], ["As", 0.6151, 0.125, 0.1405], ["As", 0.885, 0.375, 0.1405], ["As", 0.6151, 0.625, 0.1405], ["As", 0.885, 0.875, 0.1405], ["Ga", 0.0017, 0.9987, 0.0888], ["In", 0.2528, 0.2434, 0.0912], ["Ga", 0.0069, 0.4929, 0.0911], ["In", 0.2508, 0.7494, 0.0906], ["Ga", 0.4952, 0.0121, 0.0917], ["In", 0.754, 0.2385, 0.0919], ["Ga", 0.505, 0.4972, 0.0961], ["In", 0.7511, 0.7508, 0.0899], ["As", 0.124, 0.3743, 0.0393], ["As", 0.3676, 0.1069, 0.0412], ["As", 0.1071, 0.8628, 0.0371], ["As", 0.3888, 0.61, 0.0489], ["As", 0.609, 0.3647, 0.0458], ["As", 0.8873, 0.1253, 0.0365], ["As", 0.6096, 0.8869, 0.0468], ["As", 0.8801, 0.6108, 0.046], ["Ga", 0.9988, 0.2673, 0.9872], ["In", 0.2397, 0.8667, 0.9676], ["Ga", 0.9648, 0.7465, 0.9934], ["In", 0.3016, 0.4636, 0.9967], ["Ga", 0.4901, 0.2385, 0.0015], ["In", 0.7445, 0.9915, 0.9915], ["Ga", 0.4997, 0.7431, 0.0043], ["In", 0.7284, 0.499, 0.9997], ["Zr", 0.7942, 0.8209, 0.7848], ["O", 0.9723, 0.2518, 0.7523], ["O", 0.5005, 0.9726, 0.9022], ["Zr", 0.4786, 0.1633, 0.7926], ["Zr", 0.1053, 0.0843, 0.8977], ["Hf", 0.2801, 0.5556, 0.6428], ["O", 0.8258, 0.6927, 0.6639], ["Zr", 0.5581, 0.5627, 0.5882], ["Hf", 0.1919, 0.602, 0.9039], ["O", 0.3657, 0.5351, 0.7878], ["O", 0.338, 0.268, 0.7811], ["Hf", 0.1382, 0.3347, 0.623], ["O", 0.7911, 0.3095, 0.6214], ["O", 0.1082, 0.5529, 0.5047], ["Zr", 0.6249, 0.8734, 0.8683], ["O", 0.1203, 0.9601, 0.6797], ["Zr", 0.5381, 0.0849, 0.5745], ["O", 0.9354, 0.6139, 0.8639], ["Hf", 0.191, 0.1454, 0.7876], ["O", 0.1172, 0.7373, 0.9414], ["Zr", 0.8626, 0.4184, 0.5687], ["O", 0.2259, 0.2717, 0.5636], ["Hf", 0.5619, 0.0685, 0.6962], ["Hf", 0.6881, 0.3449, 0.8546], ["O", 0.3279, 0.0564, 0.5656], ["Hf", 0.002, 0.6209, 0.6606], ["Hf", 0.9852, 0.775, 0.8905], ["O", 0.7484, 0.5372, 0.9339], ["O", 0.1484, 0.9316, 0.5663], ["O", 0.4228, 0.6396, 0.6189], ["O", 0.5801, 0.4941, 0.8634], ["Zr", 0.3277, 0.3017, 0.7127], ["O", 0.8067, 0.8188, 0.8887], ["O", 0.32, 0.6495, 0.695], ["O", 0.4387, 0.7259, 0.7761], ["Hf", 0.7388, 0.7119, 0.9382], ["O", 0.7301, 0.543, 0.573], ["O", 0.4653, 0.1355, 0.8545], ["Hf", 0.7984, 0.6996, 0.5949], ["Hf", 0.2561, 0.4105, 0.8102], ["O", 0.0539, 0.7536, 0.6968], ["O", 0.9191, 0.6679, 0.9401], ["O", 0.8547, 0.383, 0.8685], ["O", 0.1404, 0.7356, 0.8632], ["O", 0.8099, 0.7869, 0.5412], ["O", 0.1212, 0.6904, 0.7768], ["Hf", 0.9672, 0.8981, 0.5587], ["O", 0.3456, 0.3799, 0.8628], ["O", 0.1399, 0.1551, 0.6277], ["Zr", 0.8394, 0.0346, 0.871], ["O", 0.5558, 0.0642, 0.5137], ["O", 0.4214, 0.1637, 0.7084], ["O", 0.57, 0.3063, 0.8059], ["O", 0.0136, 0.3708, 0.5853], ["Zr", 0.3586, 0.9846, 0.8606], ["O", 0.2233, 0.1043, 0.8517], ["O", 0.7201, 0.0106, 0.9186], ["Hf", 0.5841, 0.1275, 0.9074], ["O", 0.326, 0.8373, 0.6315], ["Hf", 0.7403, 0.6256, 0.7156], ["O", 0.9774, 0.0776, 0.5693], ["O", 0.9076, 0.9034, 0.7362], ["Zr", 0.1381, 0.6319, 0.557], ["O", 0.6091, 0.5499, 0.7693], ["O", 0.5487, 0.4272, 0.6216], ["O", 0.1605, 0.6772, 0.6287], ["O", 0.8868, 0.4324, 0.5023], ["O", 0.4707, 0.9023, 0.6988], ["O", 0.6565, 0.752, 0.8176], ["Hf", 0.161, 0.1068, 0.5637], ["O", 0.4186, 0.351, 0.9657], ["O", 0.3425, 0.0507, 0.7894], ["O", 0.0896, 0.0167, 0.7762], ["O", 0.1323, 0.1184, 0.498], ["O", 0.7263, 0.7985, 0.7278], ["O", 0.7038, 0.4525, 0.698], ["Zr", 0.0673, 0.8595, 0.7583], ["O", 0.2496, 0.489, 0.5834], ["O", 0.2519, 0.8529, 0.737], ["O", 0.0315, 0.2902, 0.6714], ["O", 0.6306, 0.7182, 0.6086], ["O", 0.5664, 0.3039, 0.9017], ["O", 0.3251, 0.537, 0.9355], ["Hf", 0.9875, 0.6164, 0.8048], ["O", 0.8392, 0.6494, 0.7713], ["O", 0.5812, 0.1635, 0.6406], ["O", 0.713, 0.061, 0.5812], ["O", 0.0663, 0.1831, 0.945], ["Hf", 0.6481, 0.3771, 0.7537], ["O", 0.5558, 0.0346, 0.7602], ["O", 0.6428, 0.2369, 0.7158], ["O", 0.3523, 0.366, 0.4916], ["O", 0.2023, 0.4162, 0.7421], ["Zr", 0.4994, 0.797, 0.6462], ["O", 0.6817, 0.957, 0.6696], ["O", 0.9327, 0.5295, 0.7071], ["O", 0.9301, 0.9366, 0.4963], ["O", 0.5827, 0.148, 0.9693], ["Hf", 0.4169, 0.899, 0.7653], ["O", 0.936, 0.5861, 0.6001], ["Hf", 0.5368, 0.6321, 0.8275], ["Hf", 0.8392, 0.1468, 0.5986], ["Hf", 0.2082, 0.8141, 0.6772], ["Hf", 0.0376, 0.3979, 0.7238], ["O", 0.2394, 0.9756, 0.9153], ["Hf", 0.4502, 0.431, 0.9044], ["Zr", 0.0585, 0.1178, 0.6836], ["O", 0.1818, 0.5434, 0.8403], ["O", 0.3824, 0.8925, 0.4994], ["Zr", 0.6471, 0.3196, 0.6553], ["O", 0.9949, 0.4541, 0.7874], ["Zr", 0.2714, 0.6951, 0.8136], ["O", 0.7763, 0.3479, 0.7947], ["O", 0.4925, 0.9172, 0.5961], ["O", 0.4693, 0.4111, 0.7218], ["O", 0.297, 0.3746, 0.6541], ["O", 0.8268, 0.8312, 0.9788], ["Hf", 0.9151, 0.4871, 0.9166], ["O", 0.3929, 0.7941, 0.9686], ["O", 0.472, 0.2462, 0.5683], ["Zr", 0.4518, 0.584, 0.7317], ["O", 0.2899, 0.862, 0.8206], ["O", 0.5709, 0.6596, 0.6925], ["O", 0.0845, 0.4919, 0.9219], ["O", 0.8966, 0.0685, 0.6584], ["O", 0.8161, 0.2585, 0.545], ["O", 0.96, 0.8086, 0.8116], ["O", 0.1164, 0.4873, 0.6618], ["O", 0.6, 0.7328, 0.9002], ["O", 0.389, 0.6558, 0.859], ["O", 0.1252, 0.2906, 0.8165], ["O", 0.2686, 0.7318, 0.539], ["O", 0.9004, 0.3749, 0.9654], ["O", 0.495, 0.9071, 0.8256], ["O", 0.9888, 0.9556, 0.8957], ["O", 0.6318, 0.6693, 0.9867], ["Hf", 0.9483, 0.2975, 0.8126], ["Zr", 0.3251, 0.8887, 0.567], ["O", 0.1886, 0.1841, 0.7228], ["Hf", 0.8318, 0.8982, 0.6773], ["O", 0.9625, 0.1522, 0.8528], ["O", 0.0316, 0.7493, 0.5469], ["O", 0.7206, 0.177, 0.8668], ["Hf", 0.3657, 0.3628, 0.5556], ["O", 0.7544, 0.9593, 0.8259], ["O", 0.4828, 0.5015, 0.5352], ["O", 0.8892, 0.8551, 0.6145]]}, "structure_after_r2scan": {"lattice_angstrom": [[11.782, 0.0, 0.0], [0.0, 11.782, 0.0], [0.0, 0.0, 31.454]], "sites_fractional": [["Ga", 0.0282, 0.023, 0.4655], ["In", 0.2339, 0.2346, 0.4645], ["Ga", 0.995, 0.5003, 0.4695], ["In", 0.2822, 0.7706, 0.4714], ["Ga", 0.4893, 0.9881, 0.4735], ["In", 0.7929, 0.278, 0.4803], ["Ga", 0.4637, 0.4615, 0.4752], ["In", 0.8049, 0.8031, 0.4749], ["As", 0.1063, 0.3728, 0.4215], ["As", 0.3886, 0.1209, 0.4235], ["As", 0.1278, 0.874, 0.4235], ["As", 0.3903, 0.6182, 0.4269], ["As", 0.6191, 0.3664, 0.4323], ["As", 0.8901, 0.1373, 0.4245], ["As", 0.6231, 0.8726, 0.4289], ["As", 0.889, 0.639, 0.4255], ["Ga", 0.9995, 0.2514, 0.3731], ["In", 0.2541, 0.0017, 0.3744], ["Ga", 0.0046, 0.7522, 0.3753], ["In", 0.2492, 0.5007, 0.3768], ["Ga", 0.5034, 0.2496, 0.3774], ["In", 0.7494, 0.0023, 0.3777], ["Ga", 0.5074, 0.7482, 0.3775], ["In", 0.7474, 0.5027, 0.3798], ["As", 0.1151, 0.125, 0.3277], ["As", 0.385, 0.375, 0.3277], ["As", 0.1151, 0.625, 0.3277], ["As", 0.385, 0.875, 0.3277], ["As", 0.6151, 0.125, 0.3277], ["As", 0.885, 0.375, 0.3277], ["As", 0.6151, 0.625, 0.3277], ["As", 0.885, 0.875, 0.3277], ["Ga", 0.0, 0.0, 0.2809], ["In", 0.25, 0.25, 0.2809], ["Ga", 0.0, 0.5, 0.2809], ["In", 0.25, 0.75, 0.2809], ["Ga", 0.5, 0.0, 0.2809], ["In", 0.75, 0.25, 0.2809], ["Ga", 0.5, 0.5, 0.2809], ["In", 0.75, 0.75, 0.2809], ["As", 0.1151, 0.375, 0.2341], ["As", 0.385, 0.125, 0.2341], ["As", 0.1151, 0.875, 0.2341], ["As", 0.385, 0.625, 0.2341], ["As", 0.6151, 0.375, 0.2341], ["As", 0.885, 0.125, 0.2341], ["As", 0.6151, 0.875, 0.2341], ["As", 0.885, 0.625, 0.2341], ["Ga", 0.0, 0.25, 0.1873], ["In", 0.25, 0.0, 0.1873], ["Ga", 0.0, 0.75, 0.1873], ["In", 0.25, 0.5, 0.1873], ["Ga", 0.5, 0.25, 0.1873], ["In", 0.75, 0.0, 0.1873], ["Ga", 0.5, 0.75, 0.1873], ["In", 0.75, 0.5, 0.1873], ["As", 0.1151, 0.125, 0.1405], ["As", 0.385, 0.375, 0.1405], ["As", 0.1151, 0.625, 0.1405], ["As", 0.385, 0.875, 0.1405], ["As", 0.6151, 0.125, 0.1405], ["As", 0.885, 0.375, 0.1405], ["As", 0.6151, 0.625, 0.1405], ["As", 0.885, 0.875, 0.1405], ["Ga", 0.997, 0.0058, 0.0873], ["In", 0.2526, 0.2447, 0.09], ["Ga", 0.0048, 0.4972, 0.0914], ["In", 0.2417, 0.7517, 0.0896], ["Ga", 0.4874, 0.0125, 0.0919], ["In", 0.7535, 0.2471, 0.0901], ["Ga", 0.5, 0.4983, 0.0949], ["In", 0.7422, 0.7581, 0.0927], ["As", 0.1233, 0.3766, 0.04], ["As", 0.3596, 0.1036, 0.0402], ["As", 0.0999, 0.8674, 0.0349], ["As", 0.3856, 0.6169, 0.0482], ["As", 0.6039, 0.3682, 0.0456], ["As", 0.8828, 0.1301, 0.0356], ["As", 0.6045, 0.889, 0.0479], ["As", 0.8684, 0.6132, 0.0492], ["Ga", 0.9994, 0.27, 0.9885], ["In", 0.2417, 0.8717, 0.9679], ["Ga", 0.9358, 0.7587, 0.0007], ["In", 0.297, 0.4655, 0.9957], ["Ga", 0.4837, 0.2363, 0.0014], ["In", 0.7272, 0.0038, 0.992], ["Ga", 0.4979, 0.749, 0.0044], ["In", 0.7155, 0.5145, 0.0007], ["Zr", 0.7965, 0.8238, 0.782], ["O", 0.9662, 0.2555, 0.755], ["O", 0.5092, 0.971, 0.9005], ["Zr", 0.4752, 0.1644, 0.7899], ["Zr", 0.1056, 0.0879, 0.8985], ["Hf", 0.282, 0.5462, 0.6442], ["O", 0.8293, 0.6967, 0.6625], ["Zr", 0.5562, 0.5592, 0.5873], ["Hf", 0.2072, 0.6127, 0.8986], ["O", 0.3446, 0.5383, 0.7826], ["O", 0.331, 0.2679, 0.7828], ["Hf", 0.1306, 0.3227, 0.6261], ["O", 0.7819, 0.3071, 0.6229], ["O", 0.1055, 0.5501, 0.5048], ["Zr", 0.6283, 0.8776, 0.8643], ["O", 0.1247, 0.9505, 0.6813], ["Zr", 0.5404, 0.0845, 0.5766], ["O", 0.9228, 0.6263, 0.8668], ["Hf", 0.1904, 0.1447, 0.7866], ["O", 0.1435, 0.748, 0.9324], ["Zr", 0.8573, 0.4135, 0.5692], ["O", 0.2195, 0.2669, 0.5677], ["Hf", 0.5597, 0.0653, 0.697], ["Hf", 0.686, 0.3475, 0.855], ["O", 0.3258, 0.056, 0.5676], ["Hf", 0.0001, 0.6155, 0.6592], ["Hf", 0.9916, 0.7773, 0.8936], ["O", 0.759, 0.5451, 0.9356], ["O", 0.1466, 0.9266, 0.5665], ["O", 0.4248, 0.6373, 0.6186], ["O", 0.5722, 0.4948, 0.8638], ["Zr", 0.326, 0.3023, 0.7143], ["O", 0.8072, 0.8276, 0.8895], ["O", 0.323, 0.6469, 0.6946], ["O", 0.4401, 0.7252, 0.7773], ["Hf", 0.7407, 0.7172, 0.9356], ["O", 0.7266, 0.5392, 0.5722], ["O", 0.4609, 0.1319, 0.853], ["Hf", 0.7987, 0.6956, 0.5934], ["Hf", 0.2471, 0.4123, 0.8091], ["O", 0.0554, 0.748, 0.6951], ["O", 0.9265, 0.6857, 0.9454], ["O", 0.8563, 0.3871, 0.8703], ["O", 0.1189, 0.7307, 0.8546], ["O", 0.8079, 0.7817, 0.5396], ["O", 0.1178, 0.6916, 0.7714], ["Hf", 0.9672, 0.8914, 0.5589], ["O", 0.3351, 0.3831, 0.8631], ["O", 0.1321, 0.1467, 0.6296], ["Zr", 0.8409, 0.0362, 0.8724], ["O", 0.5617, 0.0595, 0.5158], ["O", 0.4292, 0.1694, 0.7177], ["O", 0.5667, 0.3051, 0.806], ["O", 0.0038, 0.3521, 0.5875], ["Zr", 0.3571, 0.9848, 0.8602], ["O", 0.2143, 0.0974, 0.8491], ["O", 0.7238, 0.0216, 0.9205], ["Hf", 0.5838, 0.1298, 0.9065], ["O", 0.3259, 0.8339, 0.631], ["Hf", 0.7522, 0.6247, 0.715], ["O", 0.9745, 0.0693, 0.5698], ["O", 0.9082, 0.9106, 0.7312], ["Zr", 0.1486, 0.6267, 0.5569], ["O", 0.6007, 0.5508, 0.7739], ["O", 0.5397, 0.4262, 0.623], ["O", 0.1633, 0.6671, 0.6285], ["O", 0.8834, 0.4302, 0.5029], ["O", 0.4643, 0.9091, 0.6982], ["O", 0.6599, 0.7575, 0.8147], ["Hf", 0.1561, 0.1003, 0.5666], ["O", 0.4121, 0.3466, 0.9657], ["O", 0.3397, 0.0459, 0.7869], ["O", 0.0848, 0.0281, 0.7637], ["O", 0.1295, 0.1135, 0.4989], ["O", 0.7291, 0.7971, 0.7247], ["O", 0.6989, 0.4581, 0.6998], ["Zr", 0.0636, 0.8601, 0.7529], ["O", 0.2546, 0.4893, 0.5835], ["O", 0.256, 0.8429, 0.7384], ["O", 0.0249, 0.281, 0.6752], ["O", 0.6313, 0.7162, 0.6081], ["O", 0.5667, 0.3045, 0.9022], ["O", 0.3312, 0.5385, 0.9353], ["Hf", 0.9955, 0.6249, 0.809], ["O", 0.8441, 0.6527, 0.7703], ["O", 0.5637, 0.1666, 0.6428], ["O", 0.7116, 0.0667, 0.5861], ["O", 0.0703, 0.1851, 0.9465], ["Hf", 0.6439, 0.3801, 0.7546], ["O", 0.5556, 0.0297, 0.7609], ["O", 0.6453, 0.2378, 0.7167], ["O", 0.3473, 0.3567, 0.4931], ["O", 0.1922, 0.4057, 0.7419], ["Zr", 0.4998, 0.7917, 0.6463], ["O", 0.6743, 0.9592, 0.6693], ["O", 0.9221, 0.5263, 0.7048], ["O", 0.9332, 0.9256, 0.4961], ["O", 0.5821, 0.1451, 0.9697], ["Hf", 0.4155, 0.8985, 0.7647], ["O", 0.9281, 0.5714, 0.6019], ["Hf", 0.5363, 0.6427, 0.8333], ["Hf", 0.8434, 0.1468, 0.6004], ["Hf", 0.2141, 0.8043, 0.6774], ["Hf", 0.0281, 0.3961, 0.7243], ["O", 0.2439, 0.9842, 0.9155], ["Hf", 0.4424, 0.4273, 0.9045], ["Zr", 0.0567, 0.1042, 0.6906], ["O", 0.1669, 0.5456, 0.8353], ["O", 0.3844, 0.8947, 0.5009], ["Zr", 0.639, 0.3195, 0.657], ["O", 0.9895, 0.4606, 0.7884], ["Zr", 0.2657, 0.6949, 0.8061], ["O", 0.7732, 0.3529, 0.7959], ["O", 0.4948, 0.9146, 0.5948], ["O", 0.4689, 0.4125, 0.7219], ["O", 0.2944, 0.3676, 0.6542], ["O", 0.8048, 0.8362, 0.9803], ["Hf", 0.9205, 0.4917, 0.9172], ["O", 0.3974, 0.8052, 0.9672], ["O", 0.4745, 0.243, 0.5668], ["Zr", 0.4587, 0.5867, 0.7334], ["O", 0.2895, 0.8596, 0.8212], ["O", 0.5695, 0.6675, 0.6925], ["O", 0.0891, 0.509, 0.9175], ["O", 0.8967, 0.0633, 0.6592], ["O", 0.811, 0.2548, 0.5454], ["O", 0.9598, 0.8161, 0.806], ["O", 0.111, 0.4801, 0.663], ["O", 0.6014, 0.7244, 0.8912], ["O", 0.3715, 0.6489, 0.8585], ["O", 0.1219, 0.2879, 0.8169], ["O", 0.2696, 0.7312, 0.5372], ["O", 0.9117, 0.3812, 0.9646], ["O", 0.4941, 0.9029, 0.8252], ["O", 0.9922, 0.9569, 0.8973], ["O", 0.6227, 0.6717, 0.9813], ["Hf", 0.945, 0.3065, 0.8146], ["Zr", 0.3284, 0.8895, 0.5674], ["O", 0.1953, 0.1819, 0.7207], ["Hf", 0.8248, 0.8962, 0.6746], ["O", 0.9605, 0.1537, 0.8553], ["O", 0.0262, 0.7369, 0.5571], ["O", 0.7181, 0.1793, 0.866], ["Hf", 0.3621, 0.3561, 0.5568], ["O", 0.7567, 0.9631, 0.8252], ["O", 0.4795, 0.4957, 0.5342], ["O", 0.8772, 0.8556, 0.613]]}, "definitions": "The barrier for holes is the channel's valence edge less the insulator's, and that for electrons is the insulator's conduction edge less the channel's. By our own rule, the glass's valence edge passes over one filled level for every 20 anions, which in oxides usually puts it 0.2 to 0.7 eV under the highest, and with nitrogen can put it further. Its conduction edge passes over up to as many empty levels that are spread over fewer than ten atoms.", "run_times": ["r²SCAN and HSE06 on the channel's crystal in our DFT code (8 atoms): 279 s on 16 vCPUs (AMD EPYC).", "melt, quench and vibrations of the glass with PET-MAD, 6 runs (99 atoms): 1,323 to 3,395 s each on 4 vCPUs (AMD EPYC, Intel Xeon).", "r²SCAN relaxation of the glass in our DFT code, 6 runs (99 atoms): 97 to 280 s each on 16 vCPUs (AMD EPYC, Intel Xeon).", "levels of the glass in our DFT code, once with HSE06 and twice with dielectric-dependent PBE0, 6 runs (99 atoms): 339 to 911 s each on 16 vCPUs (AMD EPYC, Intel Xeon).", "melt and quench of the insulator on the channel with PET-MAD, 4 runs (235 atoms): 1,181 to 1,835 s each on 16 vCPUs (AMD EPYC).", "r²SCAN dynamics of the stack in our DFT code, 156 runs (235 atoms): 1,021 to 9,040 s each on 16 vCPUs (AMD EPYC, Intel Xeon).", "r²SCAN relaxation of the stack in our DFT code, 8 runs (235 atoms): 294 to 699 s each on 16 vCPUs (AMD EPYC, Intel Xeon)."]}